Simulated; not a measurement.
{"formula": "Sr2CuIn7", "space_group": "P-4m2", "property": "relaxed structure and formation energy", "method": {"name": "r²SCAN", "program": "dft", "known_error": "On alloys and other crystals with few anions or none in our tests, it missed measured formation enthalpies by 0.05 eV per atom and volumes by 1.5% on average. Its competing phases and elements may have used any of our builds. Put on one zero, their energies agreed within 0.13 meV per atom in nine of ten, but about one magnetic run in fifty ended in another state."}, "notes": ["A learned potential took the relaxation's first steps, and DFT finished it. No distortion of lower symmetry was looked for, except any that an order of spins or orbitals brings, so the crystal may be unstable against one.", "The hull is built from a list of measured and predicted phases of these elements, in the same method. Most of those were relaxed by a learned potential and then loosely by DFT, which in a few left the potential's cell as it was.", "In our tests the cohesive energies of 22 transition metals missed by 0.4 eV per atom on average, and a compound carries its elements' errors in proportion.", "The states at the Fermi level are averaged over about 0.1 eV.", "A label such as In1 counts that element's sites, in the structure's order.", "The formation energy is relative to fcc Sr (ferromagnetic in r²SCAN, unlike the real metal; the moments lower that metal by about 8 meV per Sr atom), fcc Cu and tetragonal In.", "Our list of phases has no other structure of this formula, so none was compared."], "structure": {"cell": {"a": 4.701, "c": 12.281}, "sites": [["Sr", "2g", 0, 0.5, 0.2359], ["Cu", "1a", 0, 0, 0], ["In", "1b", 0.5, 0.5, 0], ["In", "1c", 0.5, 0.5, 0.5], ["In", "1d", 0, 0, 0.5], ["In", "2g", 0, 0.5, 0.6458], ["In", "2g", 0, 0.5, 0.8747]], "relaxed_in": "r²SCAN", "before_relaxation": {"source": "a guess, made by putting other elements into a known structure and scaling its cell", "space_group": "P-4m2", "cell": {"a": 4.722, "c": 12.3}, "sites": [["Sr", "2g", 0, 0.5, 0.2408], ["Cu", "1a", 0, 0, 0], ["In", "1b", 0.5, 0.5, 0], ["In", "1c", 0.5, 0.5, 0.5], ["In", "1d", 0, 0, 0.5], ["In", "2g", 0, 0.5, 0.6432], ["In", "2g", 0, 0.5, 0.869]]}}, "values": {"formation_energy_eV_per_atom": -0.354, "energy_above_hull_meV_per_atom": 51, "cohesive_energy_eV_per_atom": 2.78, "band_gap_eV": 0.0, "states_at_fermi_level_per_eV_per_atom": 0.26, "unenhanced_sommerfeld_coefficient_mJ_per_K2_per_mol_of_atoms": 0.6, "density_g_per_cm3": 6.38, "volume_Å3_per_atom": 27.14, "magnetic_order": "none", "dimensions_of_bonding": 3, "is_polar": false, "nearest_neighbours_Å": {"Cu–In": 2.81, "In–In": 2.81, "Sr–In": 3.59}, "neighbours": {"Sr": "14 In at 3.59 to 4.01 Å and 2 Cu at 3.73 Å", "Cu": "8 In (4 at 2.81 and 4 at 3.32 Å) and 4 Sr at 3.73 Å [distorted cuboctahedron]", "In1": "4 In at 2.81 Å, 4 Cu at 3.32 Å and 4 Sr at 3.73 Å [distorted cuboctahedron]", "In2 and In3": "8 In (4 at 2.96 and 4 at 3.32 Å) and 4 Sr at 4.01 Å [distorted cuboctahedron]", "In4": "5 In (1 at 2.81 and 4 at 2.96 Å) and 4 Sr at 3.63 Å", "In5": "2 Cu at 2.81 Å, 3 In at 2.81 Å and 4 Sr at 3.59 Å"}, "lowest_mixture_of_other_formulas": [{"formula": "SrIn2", "space_group": "P6_3/mmc", "share_of_atoms": 0.45, "formation_energy_eV_per_atom": -0.621, "structure_is_from": "the Materials Project"}, {"formula": "CuIn2", "space_group": "Fm-3m", "share_of_atoms": 0.3, "formation_energy_eV_per_atom": -0.078, "structure_is_by_analogy": true}, {"formula": "SrIn4", "space_group": "I4/mmm", "share_of_atoms": 0.25, "formation_energy_eV_per_atom": -0.407, "structure_is_from": "the Materials Project"}], "energy_above_that_mixture_meV_per_atom": 51}, "notes_on_the_results": {"notes": ["No moments survive from a start with parallel spins."]}, "run_times": {"relaxation_and_ground_state": ["The learned potential PET-MAD, first guess at the structure, which DFT may not use (10 atoms): 10 s on 4 vCPUs (AMD EPYC).", "r²SCAN single point, 4 runs (10 atoms): from 10 s (128 k-points, light settings) to 23 s (324 k-points) on 4 vCPUs (AMD EPYC), summing to 61 s.", "r²SCAN relaxation (10 atoms, 128 k-points, 5 steps): 21 s on 4 vCPUs (AMD EPYC).", "r²SCAN single point with band energies (10 atoms, 196 k-points, bands at 104 k-points): 16 s on 16 vCPUs (AMD EPYC).", "Together these used 10 vCPU-minutes."]}}